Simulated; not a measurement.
{"formula": "CsMoBr6", "space_group": "C2/c", "property": "Bader charges", "method": {"name": "r²SCAN+U+rVV10 (U = 2.7 eV on Mo), with Bader's analysis of the density", "program": "our DFT code", "known_error": "In our tests on over 100 crystals, our DFT code's and VASP's mean charges of an element differed by 0.01 e in the median, and by about 0.3 e at most, in perchlorates, where our DFT code's match a calculation with all the electrons."}, "notes": ["A Bader charge is not an oxidation state: in a salt it's usually smaller, and in an alloy it also counts how the atoms share the space.", "Our own script averages the atoms' charges, and gives any maximum of the density on a bond between two like atoms of a non-metal or metalloid to those atoms.", "The remaining notes are on the crystal's structure and ground state.", "r²SCAN+U+rVV10 can choose the wrong magnetic order, or give one to a crystal that really has none."], "caution": "The crystal's structure or ground state is in some doubt; see the notes after the results.", "structure": {"cell": {"a": 12.406, "b": 6.51, "c": 12.789, "beta": 101.36}, "sites": [["Cs", "4e", 0, 0.0946, 0.25], ["Mo", "4c", 0.25, 0.25, 0], ["Br", "8f", 0.0756, 0.4008, 0.897], ["Br", "8f", 0.1477, 0.0675, 0.536], ["Br", "8f", 0.2124, 0.4155, 0.1674]], "relaxed_in": "r²SCAN+U+rVV10 (U = 2.7 eV on Mo)", "starting_structure": "a calculated one from the Alexandria database"}, "values": {"mean_charges_e": {"Cs": 0.86, "Mo": 1.81, "Br": -0.44}, "mean_basin_volumes_Å3": {"Cs": 36.0, "Mo": 13.0, "Br": 34.0}}, "ground_state": {"method": "r²SCAN+U+rVV10", "program": "our DFT code", "energy_above_hull_meV_per_atom": 88, "magnetic_order": "ferromagnetic", "kind_of_order_is_decided_in_this_method": false}, "notes_on_the_results": {"notes": ["The remaining notes are on the crystal's structure and ground state.", "The magnetic order is undecided, since the lowest states are too close to rank with confidence.", "The gap depends on the order: in r²SCAN+U+rVV10 and on the same k-points, another state, with opposed spins and no net moment, has a gap that is 0.12 eV wider.", "The gap in r²SCAN+U+rVV10 may be too narrow, but a U on Mo or W can also open a gap in a crystal that is really a metal."]}, "run_times": {"this_property": ["Our DFT code, r²SCAN+U+rVV10 single point with Bader charges (16 atoms, 72 k-points, spin-polarised): 48 s on 16 vCPUs (Intel Xeon)."]}}